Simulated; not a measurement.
{"subject": "A step of wet etching: the Si–C bond of Si(NH₂)₃–CH₂SiH₃, attacked in water by HF₂⁻, with 3 further water molecules", "context": "The cluster is a free molecule that stands for one site of SiCN, with no lattice to hold it. The etchant is met in buffered and dilute HF. Clusters and etchants are crossed systematically, so this needn't be a workable etch, and one step's rate isn't a film's etch rate.", "cluster_smiles": "N[Si:1](N)(N)[CH2:2][SiH3]", "etchant_smiles": "[F-:3].F", "numbered_atoms": "1 is the centre, 2 leaves it, and 3 or an atom like it attacks. Protons on N, O, S and halogens are free to move, so the names are of the starting forms.", "total_charge": -1, "method": {"search": "A learned potential (OrbMol-v2), with a correction for the solvent that we fitted to DFT, searched at random for the complexes, intermediates and saddles, with protons passing directly or by way of the other molecules. It kept only paths on which the named etchant breaks the named bond, though a water may bind the centre too, and which leave the cluster's other bonds whole. So an attack by another of the molecules, on another bond or on a capping group may be faster. Most of that search ran on a quicker network that we taught to copy the potential, which then refined the lowest. All structures are closed shells, so no path by way of radicals, or of the solid's own electrons and holes, was searched.", "structures_and_vibrations": "B3LYP-D4 in PySCF, in a C-PCM continuum of water with SMD's radii (but at least 2 Å for metals), then converged the lowest candidates, followed each saddle downhill to both its ends by relaxations in short steps, and gave the vibrations, by differences of its forces. Its basis is def2-SVP on H to F, and def2-TZVP on heavier atoms without the main groups' f functions, with diffuse functions on N, chalcogens and halogens. Every structure, vibration and energy here is from DFT or beyond. ", "energies": "Final energies are single points by PySCF, in the def2-TZVPD basis with density fitting, in SMD's continuum of water at 25 °C, with SMD18's radii for Br and I and at least 2 Å for each metal. Elements past Kr have def2's scalar-relativistic core potentials, and there is no other relativity, no spin–orbit coupling and no counterpoise correction. The second continuum is C-PCM, with 1.2 times the van der Waals radii (1.32 Å for H, and at least 2.4 Å for metals) and no surface tensions. The values in a vacuum are on the same structures. There most ions with two or more negative charges don't bind their last electrons, which only the basis holds in. CCSD(T) is a composite estimate of its basis limit in a vacuum, with ωB97M-V's solvation energy added: Hartree–Fock in quadruple zeta, MP2's correlation extrapolated from triple and quadruple zeta (both by PySCF), and Psi4's DLPNO-CCSD(T) less its local MP2 in triple zeta, with its normal cut-offs, but for a tight one on pairs and looser ones on triples. The bases are jun-cc-pV(n+d)Z for H, B to F and Al to Cl, cc-pwCVnZ for the d block, and aug-cc-pwCVnZ less its highest diffuse shell for the heavier p block, with core potentials from Cu on. The d block's outer cores and the heavier p block's d shells are correlated, and other cores are frozen. On 14 small reactions of ours, the local approximation was 0.014 eV (0.6% of their mean size) from canonical CCSD(T) on average, and at most 0.04 eV (3%), and bound every complex a little too weakly.", "charges_and_bond_orders": "Charges, Wiberg's bond orders (both in intrinsic atomic orbitals) and frontier levels are ωB97M-V's in SMD. Atoms are numbered by their lines in that point's own structure, and angles are in degrees.", "free_energies": "A free energy adds to each method's energy the zero-point and thermal terms of a rigid rotor and harmonic oscillator, with Grimme's free-rotor entropy for soft modes, at 1 mol/L. Each state is the lowest arrangement that was found for it, with no symmetry number or entropy of conformers, so values are for one bond. Changes of conformer and of hydrogen bonds, the moves of protons away from an intermediate's centre or within the reactants' and products' complexes, and a metal's uptake of water are all taken to be fast.", "barriers_and_rates": "The barrier is the largest rise in free energy along the path, from the separate reactants, their complex, or any intermediate that is reached before that rise's top. B3LYP-D4, with estimated thermal terms, judges which minima off the path are so reached. But where such a minimum seemed deep enough to raise the barrier, and its way in lay within about 30 kJ/mol of that top, ωB97M-V at 25 °C settles it for all methods. Every method's barrier is along the path that is lowest by ωB97M-V, which needn't be its own lowest. Rates are Eyring's, with no tunnelling or recrossing. The continuum is that of pure water at 25 °C at every temperature, which is a rough stand-in for a hot or concentrated bath, and its own entropy is counted in the energy. Bringing molecules together costs a gas's entropy here, so a barrier from the separate reactants probably grows too fast with temperature, by roughly 15 kJ/mol in 100 K, and these rates give no reliable activation energy."}, "known_errors": "These calculations missed their check against measurements, in every method. On 31 measured rates of molecules in water, ωB97M-V's barriers are 13 kJ/mol (17%) off on average, which is over a hundredfold in rate. It orders 49 of 53 clearly different pairs of molecules' rates rightly, but its differences are about as far off as the measured ones are large. Against 19 etch rates of Si, Ge and their compounds, each taken as one site's barrier, it's 27 kJ/mol (30%) off, and orders only 16 of 21 clear pairs rightly, so it doesn't predict selectivities. Its 22 activation energies are 30 kJ/mol (51%) too low on average. No molecule tested an oxidation, fluoride's attack on Si, or any bond of Si or Ge but Si–O, and nothing tested HfO₂, ZrO₂, a low-k film or any III–V compound but AlN. In our own tests, three new searches in place of the one, with an earlier and less thorough way of following them up, moved 102 barriers by 4 kJ/mol (6%) on average, 13 of them by over 10, and by at most 26. Converging and vibrating the structures again in a triple-zeta basis on every atom moved 21 smaller cases' barriers by 1.2 kJ/mol (1.4%) on average, and by at most 4. The forces leave out the grid's response. Adding it, on a finer grid, moved 34 structures' free energies by 0.3 kJ/mol on average (0.4% of a typical barrier), and by at most 3.", "separate_reactants": {"about": "The zero of every level is the cluster alone at 1 mol/L, and the etchant together with its waters at 1 mol/L, each in the continuum. The etchant's waters are arranged as in a further search, for forms with fewer hydrogen bonds, whose softer vibrations lower the free energy. ", "cluster": {"centre": "Si2", "centre's_charge": 1.68, "centre's_neighbours": [{"atoms": "Si2–C5", "group": "CH₂(Si), which leaves", "length_ang": 1.873, "bond_order": 0.75, "charge": -1.12}, {"atoms": "Si2–N1", "group": "NH₂", "length_ang": 1.722, "bond_order": 0.82, "charge": -1.05, "hydrogen_bonds_accepted": 0, "angle_from_the_leaving_atom": 118}, {"atoms": "Si2–N3", "group": "NH₂", "length_ang": 1.729, "bond_order": 0.81, "charge": -1.05, "hydrogen_bonds_accepted": 0, "angle_from_the_leaving_atom": 106}, {"atoms": "Si2–N4", "group": "NH₂", "length_ang": 1.729, "bond_order": 0.8, "charge": -1.05, "hydrogen_bonds_accepted": 0, "angle_from_the_leaving_atom": 106}], "highest_filled_eV": -9.201, "lowest_empty_eV": 0.917}, "etchant_with_its_waters": {"molecules": "HF₂⁻ + 3 H₂O", "highest_filled_eV": -11.33, "imaginary_modes_counted_as_real_per_cm": ["52i"]}}, "mechanism": "associative: the centre takes a new group, and the bond breaks afterwards", "lowest_path_found": [{"point": "the reactants' complex", "molecules": "Si₂CH₁₂N₃⁺ + 2 F⁻ + 3 H₂O", "free_energy_at_25_C_kJ_per_mol": {"ωB97M-V": 28.0, "PBE0-D3(BJ)": 17.6, "r²SCAN-D4": 14.4, "LC-ωPBE-D3(BJ)": 23.9, "ωB97M-V in C-PCM": 37.9}, "energy_without_thermal_terms_by_ωB97M-V_kJ_per_mol": -55.9, "centre": "Si2", "centre's_charge": 1.7, "centre's_neighbours": [{"atoms": "Si2–C5", "group": "CH₂(Si), which leaves", "length_ang": 1.852, "bond_order": 0.81, "charge": -1.12}, {"atoms": "Si2–N1", "group": "NH₂", "length_ang": 1.696, "bond_order": 0.89, "charge": -1.04, "hydrogen_bonds_accepted": 0, "angle_from_the_leaving_atom": 110}, {"atoms": "Si2–N3", "group": "NH₂", "length_ang": 1.714, "bond_order": 0.83, "charge": -1.02, "hydrogen_bonds_accepted": 1, "angle_from_the_leaving_atom": 119}, {"atoms": "Si2–N4", "group": "NH₃", "length_ang": 1.827, "bond_order": 0.59, "charge": -0.82, "hydrogen_bonds_accepted": 0, "angle_from_the_leaving_atom": 105}]}, {"point": "saddle 1", "what": "Between the two ends of its descents, Si2–F7 forms.", "unstable_mode_per_cm": "142i", "that_mode_mostly_changes": ["Si2–F7"], "free_energy_at_25_C_kJ_per_mol": {"ωB97M-V": 38.3, "PBE0-D3(BJ)": 38.3, "r²SCAN-D4": 28.6, "LC-ωPBE-D3(BJ)": 38.9, "ωB97M-V in C-PCM": 53.6}, "energy_without_thermal_terms_by_ωB97M-V_kJ_per_mol": -45.0, "centre": "Si2", "centre's_charge": 1.67, "centre's_neighbours": [{"atoms": "Si2–C5", "group": "CH₂(Si), which leaves", "length_ang": 1.882, "bond_order": 0.77, "charge": -1.11}, {"atoms": "Si2–N1", "group": "NH₂", "length_ang": 1.727, "bond_order": 0.81, "charge": -1.0, "hydrogen_bonds_accepted": 1, "angle_from_the_leaving_atom": 103}, {"atoms": "Si2–N3", "group": "NH₂", "length_ang": 1.702, "bond_order": 0.88, "charge": -1.03, "hydrogen_bonds_accepted": 0, "angle_from_the_leaving_atom": 104}, {"atoms": "Si2–N4", "group": "NH₃", "length_ang": 1.854, "bond_order": 0.56, "charge": -0.78, "hydrogen_bonds_accepted": 0, "angle_from_the_leaving_atom": 100}, {"atoms": "Si2–F7", "group": "F", "length_ang": 2.335, "bond_order": 0.16, "charge": -0.69, "hydrogen_bonds_accepted": 2, "angle_from_the_leaving_atom": 174}]}, {"point": "intermediate 1", "what": "an adduct", "molecules": "Si₂CH₁₂N₃F + F⁻ + 3 H₂O", "free_energy_at_25_C_kJ_per_mol": {"ωB97M-V": -6.1, "PBE0-D3(BJ)": -9.5, "r²SCAN-D4": -19.3, "LC-ωPBE-D3(BJ)": -3.6, "ωB97M-V in C-PCM": 0.4}, "energy_without_thermal_terms_by_ωB97M-V_kJ_per_mol": -108.5, "centre": "Si2", "centre's_charge": 1.71, "centre's_neighbours": [{"atoms": "Si2–C5", "group": "CH₂(Si), which leaves", "length_ang": 1.889, "bond_order": 0.74, "charge": -1.11}, {"atoms": "Si2–N1", "group": "NH₂", "length_ang": 1.755, "bond_order": 0.76, "charge": -1.0, "hydrogen_bonds_accepted": 1, "angle_from_the_leaving_atom": 119}, {"atoms": "Si2–N3", "group": "NH₂", "length_ang": 1.757, "bond_order": 0.75, "charge": -1.0, "hydrogen_bonds_accepted": 1, "angle_from_the_leaving_atom": 119}, {"atoms": "Si2–N4", "group": "NH₃", "length_ang": 2.034, "bond_order": 0.4, "charge": -0.79, "hydrogen_bonds_accepted": 0, "angle_from_the_leaving_atom": 91}, {"atoms": "Si2–F7", "group": "F", "length_ang": 1.733, "bond_order": 0.47, "charge": -0.67, "hydrogen_bonds_accepted": 0, "angle_from_the_leaving_atom": 94}]}, {"point": "saddle 2", "what": "Between the two ends of its descents, Si2–O9 forms and H23 moves from O9 to N1.", "unstable_mode_per_cm": "149i", "that_mode_mostly_changes": ["Si2–O9"], "free_energy_at_25_C_kJ_per_mol": {"ωB97M-V": 78.0, "PBE0-D3(BJ)": 82.0, "r²SCAN-D4": 65.6, "LC-ωPBE-D3(BJ)": 83.6, "ωB97M-V in C-PCM": 94.0}, "energy_without_thermal_terms_by_ωB97M-V_kJ_per_mol": -25.1, "centre": "Si2", "centre's_charge": 1.71, "centre's_neighbours": [{"atoms": "Si2–C5", "group": "CH₂(Si), which leaves", "length_ang": 1.897, "bond_order": 0.77, "charge": -1.08}, {"atoms": "Si2–N1", "group": "NH₃", "length_ang": 1.894, "bond_order": 0.54, "charge": -0.76, "hydrogen_bonds_accepted": 0, "angle_from_the_leaving_atom": 148}, {"atoms": "Si2–N3", "group": "NH₃", "length_ang": 1.963, "bond_order": 0.46, "charge": -0.77, "hydrogen_bonds_accepted": 0, "angle_from_the_leaving_atom": 90}, {"atoms": "Si2–N4", "group": "NH₂", "length_ang": 1.759, "bond_order": 0.74, "charge": -1.02, "hydrogen_bonds_accepted": 1, "angle_from_the_leaving_atom": 112}, {"atoms": "Si2–F7", "group": "F", "length_ang": 1.719, "bond_order": 0.49, "charge": -0.64, "hydrogen_bonds_accepted": 0, "angle_from_the_leaving_atom": 94}, {"atoms": "Si2–O9", "group": "OH", "length_ang": 2.755, "bond_order": 0.12, "charge": -1.08, "hydrogen_bonds_accepted": 1, "angle_from_the_leaving_atom": 83}]}, {"point": "intermediate 2", "what": "an adduct", "molecules": "Si₂CH₁₄N₃OF + F⁻ + 2 H₂O", "free_energy_at_25_C_kJ_per_mol": {"ωB97M-V": 3.6, "PBE0-D3(BJ)": 10.3, "r²SCAN-D4": -8.2, "LC-ωPBE-D3(BJ)": 9.2, "ωB97M-V in C-PCM": 12.5}, "energy_without_thermal_terms_by_ωB97M-V_kJ_per_mol": -109.0, "centre": "Si2", "centre's_charge": 1.69, "centre's_neighbours": [{"atoms": "Si2–C5", "group": "CH₂(Si), which leaves", "length_ang": 1.943, "bond_order": 0.68, "charge": -1.09}, {"atoms": "Si2–N1", "group": "NH₃", "length_ang": 2.046, "bond_order": 0.4, "charge": -0.75, "hydrogen_bonds_accepted": 0, "angle_from_the_leaving_atom": 180}, {"atoms": "Si2–N3", "group": "NH₃", "length_ang": 1.983, "bond_order": 0.44, "charge": -0.76, "hydrogen_bonds_accepted": 0, "angle_from_the_leaving_atom": 90}, {"atoms": "Si2–N4", "group": "NH₂", "length_ang": 1.844, "bond_order": 0.63, "charge": -1.0, "hydrogen_bonds_accepted": 1, "angle_from_the_leaving_atom": 97}, {"atoms": "Si2–F7", "group": "F", "length_ang": 1.74, "bond_order": 0.47, "charge": -0.65, "hydrogen_bonds_accepted": 0, "angle_from_the_leaving_atom": 96}, {"atoms": "Si2–O9", "group": "OH", "length_ang": 1.79, "bond_order": 0.55, "charge": -0.92, "hydrogen_bonds_accepted": 1, "angle_from_the_leaving_atom": 95}]}, {"point": "saddle 3", "what": "Between the two ends of its descents, Si2–C5 breaks and H25 moves from O9 to C5.", "unstable_mode_per_cm": "240i", "that_mode_mostly_changes": ["C5–H25", "Si2–C5"], "free_energy_at_25_C_kJ_per_mol": {"ωB97M-V": 102.6, "PBE0-D3(BJ)": 102.6, "r²SCAN-D4": 87.6, "LC-ωPBE-D3(BJ)": 113.4, "ωB97M-V in C-PCM": 114.8}, "energy_without_thermal_terms_by_ωB97M-V_kJ_per_mol": 11.8, "centre": "Si2", "centre's_charge": 1.82, "centre's_neighbours": [{"atoms": "Si2–C5", "group": "CH₂(Si), which leaves", "length_ang": 2.961, "bond_order": 0.12, "charge": -1.23}, {"atoms": "Si2–N1", "group": "NH₃", "length_ang": 1.959, "bond_order": 0.45, "charge": -0.77, "hydrogen_bonds_accepted": 0, "angle_from_the_leaving_atom": 79}, {"atoms": "Si2–N3", "group": "NH₃", "length_ang": 1.907, "bond_order": 0.51, "charge": -0.76, "hydrogen_bonds_accepted": 0, "angle_from_the_leaving_atom": 77}, {"atoms": "Si2–N4", "group": "NH₂", "length_ang": 1.744, "bond_order": 0.76, "charge": -1.01, "hydrogen_bonds_accepted": 1, "angle_from_the_leaving_atom": 171}, {"atoms": "Si2–F7", "group": "F", "length_ang": 1.697, "bond_order": 0.52, "charge": -0.64, "hydrogen_bonds_accepted": 0, "angle_from_the_leaving_atom": 92}, {"atoms": "Si2–O9", "group": "OH", "length_ang": 1.683, "bond_order": 0.7, "charge": -0.96, "hydrogen_bonds_accepted": 0, "angle_from_the_leaving_atom": 69}], "other_changing_bonds": [{"atoms": "C5–H25", "length_ang": 1.918, "bond_order": 0.1}]}, {"point": "the products' complex", "molecules": "SiH₈N₃OF + SiCH₆ + F⁻ + 2 H₂O", "free_energy_at_25_C_kJ_per_mol": {"ωB97M-V": -96.1, "PBE0-D3(BJ)": -86.3, "r²SCAN-D4": -106.0, "LC-ωPBE-D3(BJ)": -88.9, "ωB97M-V in C-PCM": -86.6}, "energy_without_thermal_terms_by_ωB97M-V_kJ_per_mol": -186.6, "centre": "Si2", "centre's_charge": 1.8, "centre's_neighbours": [{"atoms": "Si2–C5", "group": "CH₃(Si), which leaves", "length_ang": 4.203, "bond_order": 0, "charge": -0.88}, {"atoms": "Si2–N1", "group": "NH₃", "length_ang": 2.027, "bond_order": 0.38, "charge": -0.77, "hydrogen_bonds_accepted": 0}, {"atoms": "Si2–N3", "group": "NH₂", "length_ang": 1.752, "bond_order": 0.73, "charge": -1.02, "hydrogen_bonds_accepted": 1}, {"atoms": "Si2–N4", "group": "NH₂", "length_ang": 1.724, "bond_order": 0.8, "charge": -1.04, "hydrogen_bonds_accepted": 0}, {"atoms": "Si2–F7", "group": "F", "length_ang": 1.733, "bond_order": 0.47, "charge": -0.63, "hydrogen_bonds_accepted": 1}, {"atoms": "Si2–O9", "group": "OH", "length_ang": 1.666, "bond_order": 0.72, "charge": -0.96, "hydrogen_bonds_accepted": 0}]}], "other_minima": [{"point": "intermediate 3", "what": "an adduct", "molecules": "Si₂CH₁₄N₃O⁺ + 2 F⁻ + 2 H₂O", "free_energy_at_25_C_kJ_per_mol": {"ωB97M-V": -15.0, "PBE0-D3(BJ)": -17.2, "r²SCAN-D4": -28.8, "LC-ωPBE-D3(BJ)": -19.1, "ωB97M-V in C-PCM": -5.0}, "energy_without_thermal_terms_by_ωB97M-V_kJ_per_mol": -117.2, "centre": "Si2", "centre's_charge": 1.67, "centre's_neighbours": [{"atoms": "Si2–C5", "group": "CH₂(Si), which leaves", "length_ang": 1.883, "bond_order": 0.75, "charge": -1.11}, {"atoms": "Si2–N1", "group": "NH₃", "length_ang": 1.969, "bond_order": 0.46, "charge": -0.78, "hydrogen_bonds_accepted": 0, "angle_from_the_leaving_atom": 93}, {"atoms": "Si2–N3", "group": "NH₂", "length_ang": 1.72, "bond_order": 0.83, "charge": -1.03, "hydrogen_bonds_accepted": 0, "angle_from_the_leaving_atom": 121}, {"atoms": "Si2–N4", "group": "NH₃", "length_ang": 2.017, "bond_order": 0.41, "charge": -0.76, "hydrogen_bonds_accepted": 0, "angle_from_the_leaving_atom": 91}, {"atoms": "Si2–O9", "group": "OH", "length_ang": 1.668, "bond_order": 0.73, "charge": -0.94, "hydrogen_bonds_accepted": 1, "angle_from_the_leaving_atom": 116}]}], "net_reaction": {"about": "That bond's reaction with the neutral reagent, between separate molecules in the continuum with no explicit water, each at 1 mol/L but for water, which is pure. Against eight measured equilibria, ωB97M-V's net reactions are 28 kJ/mol (109%) too favourable for the four in which HF replaces a borate's OH, and 6 (47%) off on average for the rest. Against the NBS tables (Wagman et al., J. Phys. Chem. Ref. Data 11, Suppl. 2, 1982), ωB97M-V in SMD hydrates a lone HF 14 kJ/mol (43%) too weakly, and a water 4 kJ/mol (16%) too strongly, which by itself makes the side with HF too high.", "smiles": "F + N[Si](N)(N)C[SiH3] >> C[SiH3] + N[Si](N)(N)F", "free_energy_at_25_C_kJ_per_mol": {"ωB97M-V": -148.0, "PBE0-D3(BJ)": -139.4, "r²SCAN-D4": -152.6, "LC-ωPBE-D3(BJ)": -141.3, "CCSD(T)": -145.9, "ωB97M-V in C-PCM": -149.8}, "energy_without_thermal_terms_by_ωB97M-V_kJ_per_mol": -137.7}, "other_saddles_or_held_points": {"about": "These are the structures' own B3LYP-D4 energies, with no thermal terms, above the reactants' complex. None is on the paths above.", "list": [{"between": ["an adduct", "an adduct"], "is_a_saddle": true, "energy_kJ_per_mol": 6.0, "changing_bonds_ang": ["O–H 1.23", "O–H 1.19"]}, {"between": ["intermediate 3", "an adduct"], "is_a_saddle": true, "energy_kJ_per_mol": 86.8, "changing_bonds_ang": ["Si–F 2.74"]}, {"between": ["the reactants' complex", "intermediate 3"], "is_a_saddle": true, "energy_kJ_per_mol": 102.5, "changing_bonds_ang": ["Si–O 2.69", "N–H 1.44", "F–H 1.05"]}, {"between": ["the products' complex", "an adduct"], "is_a_saddle": true, "energy_kJ_per_mol": 125.8, "changing_bonds_ang": ["Si–C 3.08", "C–H 2.04"]}]}, "starts_in_the_search": 7823, "series": ["Si(NH₂)₃ bound to SiH₃ through a bridge, in which what changes is the bridge", "Si(NH₂)₃–CH₂SiH₃ with each etchant"], "structures_ang": {"the separate cluster": ["N -0.856 1.865 0.237", "Si 0.164 0.522 0.582", "N 0.233 0.484 2.309", "N 1.589 0.833 -0.347", "C -0.424 -1.177 0.057", "Si -0.552 -1.475 -1.781", "H -0.961 2.188 -0.722", "H -1.723 1.988 0.754", "H 0.598 -0.347 2.770", "H 0.529 1.319 2.814", "H 2.253 0.076 -0.503", "H 2.091 1.709 -0.211", "H 0.251 -1.943 0.482", "H -1.416 -1.349 0.510", "H -1.287 -2.736 -2.080", "H -1.280 -0.370 -2.463", "H 0.791 -1.588 -2.408"], "the reactants' complex": ["N 1.041 2.282 -0.386", "Si 0.769 0.664 0.040", "N -0.551 0.601 1.133", "N 0.143 -0.325 -1.362", "C 2.364 -0.147 0.519", "Si 3.292 0.615 1.958", "F -2.083 0.574 -2.528", "F -0.793 -2.712 -0.688", "O -2.793 1.791 -0.317", "O -1.644 -2.212 1.690", "O -2.931 -1.909 -2.094", "H 1.929 2.591 -0.775", "H 0.279 2.908 -0.639", "H -0.941 -0.318 1.377", "H -0.466 1.167 1.977", "H 0.859 -0.441 -2.088", "H -0.706 0.102 -1.838", "H 2.145 -1.201 0.767", "H 3.038 -0.160 -0.357", "H 3.806 1.962 1.600", "H 4.449 -0.232 2.347", "H 2.406 0.758 3.143", "H -0.162 -1.304 -1.077", "H -2.592 1.363 -1.192", "H -2.079 1.439 0.261", "H -2.609 -2.174 1.630", "H -1.335 -2.442 0.765", "H -2.170 -2.266 -1.576", "H -2.666 -0.975 -2.287"], "saddle 1": ["N 0.241 1.165 -0.303", "Si -0.505 -0.233 0.385", "N -0.837 -0.488 2.034", "N 0.194 -1.780 -0.360", "C -2.204 -0.233 -0.426", "Si -3.374 1.149 0.026", "F 1.661 -0.410 1.238", "F 1.783 -1.635 -2.491", "O 2.166 1.432 2.990", "O 0.794 0.706 -3.100", "O 3.485 -0.675 -0.683", "H -0.375 1.963 -0.456", "H 1.120 1.475 0.103", "H -0.124 -0.502 2.754", "H -1.785 -0.458 2.399", "H -0.547 -2.452 -0.585", "H 0.817 -2.227 0.320", "H -2.064 -0.208 -1.522", "H -2.711 -1.187 -0.195", "H -4.644 1.069 -0.745", "H -2.766 2.479 -0.249", "H -3.725 1.105 1.472", "H 0.777 -1.661 -1.242", "H 3.074 1.726 2.827", "H 1.998 0.726 2.306", "H 0.586 0.936 -2.163", "H 1.199 -0.195 -2.994", "H 2.915 -1.035 -1.407", "H 2.850 -0.551 0.065"], "intermediate 1": ["N 0.123 -2.005 -0.569", "Si -0.709 -0.467 -0.721", "N 0.178 1.049 -0.769", "N -0.621 -0.336 1.307", "C -2.596 -0.430 -0.667", "Si -3.321 1.286 -0.762", "F -0.628 -0.554 -2.450", "F 1.902 -0.337 2.477", "O 2.992 1.874 1.635", "O 2.973 0.705 -1.008", "O 2.774 -1.689 0.422", "H 1.896 -1.845 -0.014", "H -0.110 -2.593 0.231", "H 0.055 1.596 -1.620", "H 0.156 1.673 0.035", "H -1.101 -1.126 1.749", "H 0.343 -0.316 1.709", "H -2.982 -0.909 0.249", "H -2.989 -1.003 -1.524", "H -2.880 2.121 0.388", "H -4.810 1.265 -0.742", "H -2.907 1.984 -2.009", "H 0.114 -2.583 -1.409", "H -1.098 0.502 1.652", "H 2.569 1.052 2.011", "H 3.099 1.641 0.690", "H 1.985 0.826 -0.976", "H 3.083 -0.171 -0.571", "H 2.511 -1.209 1.256"], "saddle 2": ["N -0.794 0.742 -1.317", "Si -0.528 -0.138 0.339", "N 1.263 -0.613 -0.312", "N -1.169 -1.733 -0.036", "C 0.151 -0.053 2.108", "Si -1.092 0.217 3.469", "F -2.021 0.604 0.758", "F 1.089 -0.269 -3.053", "O 0.782 2.273 0.099", "O 2.246 2.054 -2.100", "O -0.660 -2.299 -2.826", "H -0.180 0.416 -2.092", "H -1.768 0.658 -1.618", "H 1.897 0.144 -0.038", "H 1.608 -1.476 0.117", "H -2.140 -1.878 0.240", "H -0.626 -2.521 0.319", "H 0.661 -1.015 2.299", "H 0.927 0.724 2.193", "H -2.221 -0.750 3.407", "H -1.654 1.593 3.465", "H -0.452 0.028 4.805", "H -0.580 1.733 -1.148", "H -0.911 -2.135 -1.882", "H 1.209 2.593 0.905", "H 1.728 2.160 -1.236", "H 1.885 1.238 -2.511", "H 0.009 -1.596 -3.009", "H 1.340 -0.701 -1.343"], "intermediate 2": ["N -0.897 0.678 -1.535", "Si -0.302 0.200 0.364", "N 1.397 -0.540 -0.344", "N -1.106 -1.416 -0.011", "C 0.262 -0.239 2.171", "Si -0.954 0.162 3.511", "F -1.776 1.001 0.824", "F 1.263 -0.209 -3.103", "O 0.565 1.765 0.302", "O 1.980 2.207 -2.093", "O -0.236 -2.431 -2.473", "H -0.211 0.403 -2.259", "H -1.783 0.231 -1.776", "H 2.195 -0.044 0.059", "H 1.493 -1.522 -0.082", "H -2.119 -1.326 -0.108", "H -0.968 -2.100 0.735", "H 0.485 -1.319 2.248", "H 1.203 0.284 2.415", "H -2.266 -0.519 3.328", "H -1.219 1.623 3.637", "H -0.471 -0.269 4.861", "H -1.038 1.685 -1.621", "H -0.562 -2.105 -1.578", "H -0.030 2.499 0.505", "H 1.496 2.126 -1.237", "H 1.783 1.357 -2.557", "H 0.326 -1.695 -2.807", "H 1.490 -0.488 -1.377"], "saddle 3": ["N -1.130 0.446 -1.118", "Si 0.800 0.635 -0.839", "N 0.392 0.470 1.017", "N 0.735 2.360 -1.095", "C 0.459 -2.283 -0.472", "Si 1.905 -2.869 0.449", "F 2.417 0.573 -0.331", "F -2.195 1.357 1.308", "O 1.080 -0.198 -2.273", "O -3.042 -1.096 1.617", "O -0.885 3.647 0.913", "H -1.403 0.797 -2.041", "H -1.361 -0.553 -1.105", "H 0.505 -0.497 1.332", "H -0.572 0.779 1.270", "H 0.155 2.683 -1.869", "H 1.641 2.822 -1.163", "H 0.234 -2.934 -1.339", "H -0.452 -2.230 0.154", "H 2.167 -2.004 1.648", "H 1.947 -4.264 1.034", "H 3.158 -2.819 -0.373", "H -1.719 0.905 -0.399", "H -0.259 3.276 0.243", "H 0.934 -1.127 -1.926", "H -2.373 -1.624 1.156", "H -2.733 -0.156 1.510", "H -1.453 2.868 1.127", "H 1.050 1.033 1.564"], "the products' complex": ["N 0.764 2.050 -0.825", "Si 0.359 0.664 0.598", "N 0.735 -0.580 -0.576", "N -1.165 1.436 0.827", "C -2.347 -0.132 -2.518", "Si -3.254 -0.932 -1.093", "F -0.022 -0.535 1.789", "F 3.447 -0.322 2.461", "O 1.665 1.285 1.427", "O 3.441 -1.356 0.021", "O 1.685 -1.950 3.461", "H 1.699 1.908 -1.216", "H 0.108 2.056 -1.612", "H 0.682 -0.355 -1.567", "H -1.684 0.666 -2.155", "H -1.565 2.095 0.167", "H -1.887 0.968 1.367", "H -3.063 0.306 -3.231", "H -1.735 -0.876 -3.054", "H -2.332 -1.640 -0.170", "H -4.230 -1.936 -1.603", "H -4.021 0.071 -0.308", "H 0.760 2.994 -0.428", "H 0.935 -1.597 2.948", "H 2.288 0.650 1.874", "H 3.516 -0.997 0.942", "H 2.522 -1.099 -0.246", "H 2.431 -1.370 3.142", "H 0.268 -1.472 -0.422"], "intermediate 3": ["N -1.241 -0.069 0.563", "Si 0.622 -0.185 -0.066", "N 0.145 -1.369 -1.218", "N 2.475 -0.270 -0.860", "C 1.272 -0.702 1.623", "Si 1.282 -2.553 1.874", "F -0.872 2.742 1.131", "F -2.961 0.639 -1.483", "O 0.650 1.449 -0.401", "O -0.975 1.789 -2.736", "O -3.255 2.801 0.017", "H -1.332 0.736 1.197", "H -1.563 -0.901 1.064", "H 0.767 -1.795 -1.898", "H -0.813 -1.681 -1.338", "H 3.106 0.371 -0.371", "H 2.480 0.014 -1.844", "H 0.655 -0.258 2.422", "H 2.301 -0.336 1.778", "H 2.152 -3.226 0.873", "H 1.792 -2.919 3.225", "H -0.088 -3.119 1.748", "H -1.912 0.113 -0.218", "H 2.906 -1.199 -0.819", "H 0.049 2.018 0.189", "H -1.765 1.347 -2.318", "H -0.305 1.742 -2.023", "H -2.364 2.822 0.455", "H -3.208 1.999 -0.565"]}, "run_times": ["search by a learned potential (OrbMol-v2) plus a model of solvation (29 atoms): 595 s on 32 vCPUs (AMD EPYC).", "convergence of saddles, with the descents to their ends, by B3LYP-D4 in C-PCM water, in PySCF, 7 runs (29 atoms): 581 to 1,450 s each on 8 vCPUs (AMD EPYC, Intel Xeon).", "relaxation of the lowest candidates by B3LYP-D4 in C-PCM water, in PySCF, 6 runs (29 atoms): 64 to 435 s each on 8 vCPUs (AMD EPYC, Intel Xeon).", "vibrations by B3LYP-D4 in C-PCM water, in PySCF, 9 runs (17 to 29 atoms): 126 to 1,299 s each on 16 vCPUs (AMD EPYC, Intel Xeon).", "def2-TZVPD single points in PySCF, in four functionals in SMD water, and in ωB97M-V also in C-PCM and a vacuum, 14 runs (2 to 29 atoms): 11 to 1,379 s each on 4 vCPUs (AMD EPYC, Intel Xeon).", "search by a learned potential (OrbMol-v2) plus a model of solvation, 3 runs (11 to 17 atoms): 122 to 333 s each on 16 vCPUs (AMD EPYC).", "relaxation of the lowest candidates by B3LYP-D4 in C-PCM water, in PySCF, 5 runs (2 to 17 atoms): 12 to 254 s each on 4 vCPUs (AMD EPYC, Intel Xeon).", "vibrations by B3LYP-D4 in C-PCM water, in PySCF, 4 runs (2 to 12 atoms): 7 to 189 s each on 4 vCPUs (AMD EPYC, Intel Xeon).", "search by a learned potential (OrbMol-v2) plus a model of solvation, 2 runs (2 to 8 atoms): 11 to 21 s each on 4 vCPUs (AMD EPYC, Intel Xeon)."]}